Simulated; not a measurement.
{"formula": "CaHAsO4·H2O", "space_group": "Pbcn", "property": "point defect", "of": {"defect": "H vacancy", "site": ["H", "8d", 0.1857, 0.236, 0.3118]}, "method": {"name": "HSE06 supercell at one k-point, with the atoms held where r²SCAN+rVV10 left them after a search in PBEsol, and corrected for its size", "program": "VASP 6.6.1, with our DFT code for the band gap and the permittivities, and pydefect 0.10.1 for the correction"}, "notes": ["The remaining notes are on the crystal's structure and ground state.", "The gap in r²SCAN+rVV10 is typically 20 to 30% too narrow, by our tests."], "caution": "Some of these results are doubtful; see the notes after them.", "structure": {"cell": {"a": 6.877, "b": 7.885, "c": 15.766}, "sites": [["Ca", "8d", 0.1238, 0.1844, 0.0459], ["H", "8d", 0.0841, 0.1254, 0.6498], ["H", "8d", 0.172, 0.0126, 0.2137], ["H", "8d", 0.1857, 0.236, 0.3118], ["As", "8d", 0.1258, 0.4393, 0.8875], ["O", "8d", 0.0438, 0.303, 0.577], ["O", "8d", 0.0448, 0.3677, 0.364], ["O", "8d", 0.1074, 0.0051, 0.6595], ["O", "8d", 0.2037, 0.0626, 0.465], ["O", "8d", 0.2181, 0.3533, 0.7943]], "relaxed_in": "r²SCAN+rVV10", "starting_structure": "a measured one from the Crystallography Open Database"}, "values": {"host_band_gap_eV": 6.28, "stable_charges": [1, 0, -1], "transition_levels": [{"charges": "+1/0", "above_valence_band_eV": 1.81, "below_conduction_band_eV": 4.47}, {"charges": "0/-1", "above_valence_band_eV": 2.01, "below_conduction_band_eV": 4.26}]}, "ground_state": {"method": "r²SCAN+rVV10", "program": "our DFT code", "energy_above_hull_meV_per_atom": 5, "magnetic_order": "none"}, "notes_on_the_results": {"notes": ["Charges from +1 to −1 were calculated, in a supercell of 160 atoms whose images lie 10.5 Å apart. There, at one mean-value k-point, away from Γ, VASP relaxed eight defect structures with PBEsol, and then, with r²SCAN+rVV10, the best at each charge that the defect held. A relaxation stops, often at its first step in the second functional, once it is predicted to gain under 4 meV more in the first or 8 meV in the second, and that gain is counted. One that runs out of steps may have up to 50 meV left. The size correction (after Kumagai and Oba) uses a static permittivity of 6.5 to 8.1 by axis. Of three sites it is on the one that is lowest at a charge of −1, by 0.70 and 0.72 eV in PBEsol. Its other charges were started only there, and on another site its levels may differ.", "VASP then ran HSE06 on three of the defect's structures and on the perfect cell, with the atoms held. Those are the states that were stable in r²SCAN or might become so, and the hybrid hasn't tested any other charge. The valence-band top is the perfect cell's highest level, moved by r²SCAN's step from its k-point to the true top, and the gap of 6.3 eV is HSE06's by our DFT code.", "As the Fermi level rises through the gap, the defect's charge goes from +1 to 0, then −1. (+1/0) lies 1.81 eV above the valence-band top and 4.47 eV below the conduction-band bottom. (0/−1) lies 2.01 eV above the valence-band top and 4.26 eV below the conduction-band bottom.", "Counting from the valence-band top, the study from r²SCAN+rVV10's energies, in the same gap, has (+1/0) at 1.60 eV; (0/−1) at 2.07 eV.", "At a charge of −1, its nearest O (at first 1.00 Å away) moves about 0.2 Å outwards. At a charge of 0, with one unpaired electron and 69% of the atoms' spin on one O, its nearest O (at first 1.00 Å away) moves about 0.2 Å inwards. At a charge of +1, its nearest O (at first 1.00 Å away) moves about 0.6 Å inwards, and two O have formed a bond of 1.47 Å.", "The charge 0 is stable by only 0.10 eV, which is within this method's error, so it may not be stable at all. In the study in r²SCAN, the last hole at a charge of +1 is bound hardly more deeply, if at all, than one that traps itself in the perfect crystal, which gains 1.53 eV with its self-interaction avoided. So it may belong or pass to the host, and that charge may not be stable. HSE06 often makes so wide a gap too narrow, by a few tenths of an eV or, in the widest, by over 2 eV, so levels may lie further from one edge or both than is given, and one just inside the true gap may be missed."], "on_the_method": {"known_error": "This sort of defect wasn't checked systematically, but donors' levels deeper than 0.1 eV were 0.3 eV from measured ones on average, and anion vacancies' 0.5 eV."}}, "run_times": {"this_property": ["Our DFT code, r²SCAN single point, 2 runs (80 atoms): 17 s (12 k-points) and 28 s (48 k-points) on 16 vCPUs (AMD EPYC).", "Our DFT code, r²SCAN single point with band energies, 3 runs (80 atoms): from 13 s (30 k-points, bands at 4 k-points) to 34 s (12 k-points, bands at 22 k-points) on 16 vCPUs (AMD EPYC), summing to 66 s.", "Our DFT code, HSE06 single point with band energies (80 atoms, 8 k-points, bands at 1 k-point): 3.0 min on 32 vCPUs (AMD EPYC).", "Our DFT code, r²SCAN DFPT Γ-point phonons, permittivity and Born charges with their ground state (80 atoms, 12 k-points, further k-points of its own for the field's response): 3.4 min on 16 vCPUs (AMD EPYC).", "pydefect, finite-size charge corrections, 9 runs: 2 to 3 s each on 4 vCPUs, summing to 21 s.", "Its runs, timed or not, include those on the perfect crystal, and the semilocal search for the defect's structures."]}}